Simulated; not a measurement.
{"formula": "LiHSeO3", "space_group": "P2_12_12_1", "property": "elastic stiffness", "method": {"name": "r²SCAN, from the stresses under strains of about 1% with the atoms relaxed, at 0 K", "program": "dft", "known_error": "In our tests of r²SCAN on semiconductors and insulators without moments, the bulk modulus was typically 6% from the measured one (167 crystals), and the shear modulus 4%, mostly too high (57)."}, "notes": ["The constants are the independent ones, in Voigt's notation, with x along a and y in the plane of a and b.", "The first three moduli are a polycrystal's, as Hill's means of Reuss's and Voigt's bounds, and they give the sound speeds and the Debye temperature. The hydrostatic bulk modulus is a single crystal's, in the limit of zero pressure. The minimum conductivity is Cahill's estimate of what vibrations alone would carry in the same solid fully disordered, at high temperature, and isn't the crystal's.", "An elastically stable crystal can still have unstable vibrations.", "The remaining notes are on the crystal's structure and ground state.", "The gap in r²SCAN is typically 20 to 30% too narrow, by our tests."], "values": {"bulk_modulus_GPa": 23.7, "shear_modulus_GPa": 13.3, "young_modulus_GPa": 33.6, "poisson_ratio": 0.26, "elastically_stable": true, "elastic_constants_GPa": {"C11": 28.7, "C12": 18.4, "C13": 10.8, "C22": 45.9, "C23": 12.6, "C33": 64.2, "C44": 12.7, "C55": 14.7, "C66": 10.8}, "density_g_per_cm3": 3.03, "hydrostatic_bulk_modulus_GPa": 22.8, "bulk_modulus_bounds_GPa": [22.8, 24.7], "shear_modulus_bounds_GPa": [12.5, 14.1], "universal_anisotropy_index": 0.73, "bulk_over_shear_modulus": 1.78, "young_moduli_along_x_y_z_GPa": [20.8, 33.6, 59.2], "linear_compressibilities_along_x_y_z_per_TPa": [25.5, 8.94, 9.53], "longitudinal_sound_speed_km_per_s": 3.7, "transverse_sound_speed_km_per_s": 2.1, "mean_sound_speed_km_per_s": 2.33, "debye_temperature_K": 300, "minimum_lattice_thermal_conductivity_W_per_m_K": 0.82}, "structure": {"cell": {"a": 5.058, "b": 5.223, "c": 11.191}, "sites": [["Li", "4a", 0.0067, 0.0666, 0.1671], ["H", "4a", 0.0174, 0.0626, 0.5803], ["Se", "4a", 0.1182, 0.4845, 0.6027], ["O", "4a", 0.1424, 0.4135, 0.1929], ["O", "4a", 0.1808, 0.1437, 0.6155], ["O", "4a", 0.2366, 0.5422, 0.4658]], "relaxed_in": "r²SCAN", "starting_structure": "a calculated one from the Materials Project"}, "ground_state": {"method": "r²SCAN", "program": "dft", "energy_above_hull_meV_per_atom": 0, "magnetic_order": "none"}, "run_times": {"this_property": ["r²SCAN relaxation in a fixed cell for the elastic constants, 7 runs (24 atoms, 64 k-points): from 22 s (6 steps) to 68 s (8 steps) on 16 vCPUs, summing to 4.3 min."]}}